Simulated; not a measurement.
{"formula": "Ba2BiScO5", "space_group": "Cmc2_1", "property": "Pockels effect", "method": {"name": "r²SCAN perturbation theory for χ⁽²⁾, the Raman tensors, the Born charges and the vibrations at Γ, in a clamped cell at 0 K and at low optical frequency", "program": "The DFT code, with our own scripts for combining those by Veithen, Gonze and Ghosez's formula", "known_error": "In our tests of χ⁽²⁾, from which the electrons' part follows, on 17 crystals with gaps over 1.5 eV in r²SCAN, a main entry was typically 15% from the one measured with infrared light and at worst 3 times it, in NaNO₂, and small entries were far rougher."}, "notes": ["The electrons' response keeps r²SCAN's own gap, which is about 2.4 eV on its k-mesh, though a mesh can miss the band edges. The electrons' part of r doesn't rest on the vibrations, and is given for its own best directions.", "Where a cation has a lone pair, as Pb, Bi and Sn can, r²SCAN can greatly overstate the polar distortion, as it did in PbTiO₃ and Sn₂P₂S₆.", "The tests that give the known error had no compound of Bi.", "The values leave out spin–orbit coupling.", "The remaining notes are on the crystal's structure and ground state.", "With spin–orbit coupling a gap in r²SCAN is usually too narrow, so it needn't be nearer the real one than the gap without."], "caution": "Some of these results are doubtful; see the notes after them.", "values": {"largest_r_pm_per_V": null, "largest_n3r_pm_per_V": null, "largest_n3r_over_the_permittivity_along_the_field_pm_per_V": null, "largest_electrons_part_pm_per_V": 0.77, "refractive_indices_for_light_polarised": {"along a": 2.263, "along b": 2.15, "along c": 2.071}}, "structure": {"cell": {"a": 3.636, "b": 15.029, "c": 11.19}, "sites": [["Ba", "4a", 0, 0.1057, 0], ["Ba", "4a", 0, 0.1351, 0.3874], ["Bi", "4a", 0, 0.2118, 0.6801], ["Sc", "4a", 0, 0.4712, 0.2291], ["O", "4a", 0, 0.0655, 0.6557], ["O", "4a", 0, 0.286, 0.0397], ["O", "4a", 0, 0.3293, 0.3048], ["O", "4a", 0, 0.3995, 0.6796], ["O", "4a", 0, 0.4932, 0.8986]], "relaxed_in": "r²SCAN", "starting_structure": "a calculated one from the Alexandria database"}, "ground_state": {"method": "r²SCAN", "program": "dft", "energy_above_hull_meV_per_atom": 99, "magnetic_order": "none"}, "notes_on_the_results": {"notes": ["No r is given. A vibration at Γ is imaginary, at 125i cm⁻¹, so in r²SCAN the crystal would distort, unless zero-point motion or heat holds it. The ions' response is given only at a minimum. That vibration's kinetic energy is 62% O and 33% Bi. Moving the atoms along the vibration at 125i cm⁻¹ would lower the space group to Cc.", "The remaining notes are on the crystal's structure and ground state.", "Without spin–orbit coupling, a wide gap in r²SCAN of an oxide of Bi is typically within about 10% of the measured edge of absorption."]}, "run_times": {"this_property": ["r²SCAN DFPT Raman tensors and χ⁽²⁾ with their ground state (18 atoms, 98 k-points, further k-points of its own for the field's response): 2.0 min on 16 vCPUs (Intel Xeon).", "r²SCAN DFPT Γ-point phonons, permittivity and Born charges with their ground state (18 atoms, 81 k-points, further k-points of its own for the field's response): 2.5 min on 16 vCPUs (Intel Xeon).", "Together these used 72 vCPU-minutes."]}}